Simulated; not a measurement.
{"formula": "Ca5Ag4Sn", "space_group": "P4/mmm", "property": "Bader charges", "method": {"name": "r²SCAN, with Bader's analysis of the density", "program": "our DFT code", "known_error": "In our tests on over 100 crystals, our DFT code's and VASP's mean charges of an element differed by 0.01 e in the median, and by about 0.3 e at most, in perchlorates, where our DFT code's match a calculation with all the electrons."}, "notes": ["A Bader charge is not an oxidation state: in a salt it's usually smaller, and in an alloy it also counts how the atoms share the space.", "Our own script averages the atoms' charges, and gives any maximum of the density on a bond between two like atoms of a non-metal or metalloid to those atoms.", "Electrons between the atoms, as in an electride, count as an atom's unless the density has a maximum there.", "The values leave out spin–orbit coupling."], "structure": {"cell": {"a": 3.696, "c": 18.769}, "sites": [["Ca", "1a", 0, 0, 0], ["Ca", "2g", 0, 0, 0.195], ["Ca", "2g", 0, 0, 0.3916], ["Ag", "2h", 0.5, 0.5, 0.0966], ["Ag", "2h", 0.5, 0.5, 0.2916], ["Sn", "1d", 0.5, 0.5, 0.5]], "relaxed_in": "r²SCAN", "starting_structure": "a calculated one from the Alexandria database"}, "values": {"mean_charges_e": {"Ca": 1.34, "Ag": -1.32, "Sn": -1.41}, "mean_basin_volumes_Å3": {"Ca": 15.1, "Ag": 34.9, "Sn": 41.4}}, "ground_state": {"method": "r²SCAN", "program": "our DFT code", "energy_above_hull_meV_per_atom": 65, "magnetic_order": "none"}, "run_times": {"this_property": ["Our DFT code, r²SCAN single point with Bader charges (10 atoms, 392 k-points): 33 s on 4 vCPUs (AMD EPYC)."]}}